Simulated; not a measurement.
{"formula": "Sr2CuUO6", "space_group": "C2/m", "property": "refractive index and optical absorption", "method": {"name": "r²SCAN by independent particles, moved to HSE06's gap, without excitons, local fields, phonons or spin–orbit coupling", "program": "dft", "known_error": "We have no test on magnets, and in our tests on 54 other crystals with direct gaps over 1.2 eV, it missed the refractive index measured below the gap by 3% on average."}, "notes": ["Spin–orbit coupling, which is left out, narrows the band gap by an estimated 0.13 eV, and may move the onsets by as much.", "The onsets share the error of HSE06's gap. In our tests on nine magnetic oxides of copper, HSE06's gap was always wider than the measured one, by 1.4 eV on average.", "The remaining notes are on the crystal's structure and ground state.", "With spin–orbit coupling a gap in r²SCAN is usually too narrow, so it needn't be nearer the real one than the gap without.", "r²SCAN can choose the wrong magnetic order, or give one to a crystal that really has none."], "caution": "The crystal's structure or ground state is in some doubt; see the notes after the results.", "values": {"refractive_index_at_long_wavelengths": 2.07, "electronic_permittivity": 4.3, "refractive_index_at_589_nm": 2.14, "refractive_index_at_589_nm_by_polarisation": {"perpendicular to the bc plane": 2.06, "along b": 2.17, "along c": 2.2}, "birefringence_at_long_wavelengths": 0.105, "birefringence_at_589_nm": 0.143, "abbe_number": 19, "onset_of_direct_absorption_at_1_per_μm_eV": 3.29, "onset_above_band_gap_eV": 0.04, "onset_of_direct_absorption_at_10_per_μm_eV": 3.41, "direct_absorption_at_589_nm_per_μm": 0, "efficiency_of_an_ideal_solar_cell_0.5_μm_thick_by_direct_absorption_percent": 2.3}, "structure": {"cell": {"a": 10.317, "b": 5.597, "c": 5.697, "beta": 121.17}, "sites": [["Sr", "4i", 0.2563, 0, 0.782], ["Cu", "2a", 0, 0, 0], ["U", "2d", 0, 0.5, 0.5], ["O", "4i", 0.2793, 0, 0.3706], ["O", "8j", 0.0496, 0.2425, 0.8089]], "relaxed_in": "r²SCAN", "starting_structure": "a calculated one from the Alexandria database"}, "ground_state": {"method": "r²SCAN", "program": "dft", "energy_above_hull_meV_per_atom": 50, "magnetic_order": "antiferromagnetic"}, "notes_on_the_results": {"notes": ["Every transition is moved up by 1.85 eV, which makes the least direct gap 3.25 eV, as in HSE06. That is also its band gap.", "The transition across r²SCAN's least direct gap is forbidden or nearly so: its Kane energy 2|p|²/m is under 0.01 eV. No transition at that point up to 3.0 eV higher has a mean Kane energy of 1 eV.", "Some polarisation reaches 1 per μm at 3.27 eV, and at 3.59 eV all of them do, a spread of 0.32 eV. The first polarisation lies along b and the last perpendicular to the bc plane, 89° apart.", "Up to 10 eV, the mean ε₂, smoothed by 0.1 eV, has peaks of 1.3 at 3.5 eV, 4.9 at 5.4 eV, 3.5 at 6.3 eV and 4.7 at 9.8 eV.", "The shift exceeds the gap that it corrects, so the strength of the absorption near the edge is uncertain. Where that absorption is strong, the index is uncertain too, even at long wavelengths. In a magnet one shift for all transitions is crude, and those within an ion's own shell, which colour many such crystals, are missing. If p, d or f levels of uranium form a band edge, spin–orbit coupling mixes them, which can brighten a weak or forbidden transition, though not one that parity forbids, and can shrink the spread between polarisations. r²SCAN misplaces the f levels of uranium, so the transitions from or to them are unreliable.", "The remaining notes are on the crystal's structure and ground state.", "Without a U, the gap in r²SCAN of a compound with moments on an open d shell can be several times too narrow."]}, "run_times": {"this_property": ["HSE06 single point with band energies (20 atoms, 24 k-points, bands at 7 k-points, spin-polarised): 6.0 min on 16 vCPUs (Intel Xeon).", "r²SCAN single point with independent-particle optics, 2 runs (20 atoms, 160 k-points, spin-polarised): 48 s (1 k-point for the optics, 70 empty bands) and 13 min (105 empty bands, k·p interpolation between the k-points) on 16 vCPUs (AMD EPYC).", "Together these used 5.3 vCPU-hours."]}}